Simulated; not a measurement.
{"formula": "(NH4)(N3)", "space_group": "Pmna", "property": "relaxed structure and formation energy", "method": {"name": "r²SCAN+rVV10", "program": "dft", "known_error": "On molecular and organic crystals with hydrogen in our tests, none with a Hubbard U, it put 14 formation energies 0.1 eV per atom below their measured enthalpies, and made volumes 5% too small, on average. Its competing phases and elements may have used any of our builds. Put on one zero, their energies agreed within 0.13 meV per atom in nine of ten, but about one magnetic run in fifty ended in another state."}, "notes": ["The hull is built from a list of measured and predicted phases of these elements, in the same method. Most of those were relaxed by a learned potential and then loosely by DFT, which in a few left the potential's cell as it was.", "The formation energy leaves out zero-point energy, which matters with so much hydrogen, and in our tests those of compounds rich in N–H bonds lay 0.06 to 0.19 eV per atom below their measured enthalpies.", "The cohesive energy is relative to free atoms, and not to free molecules.", "A label such as N1 counts that element's sites, in the structure's order.", "The formation energy is relative to N₂ molecules and H₂ molecules.", "r²SCAN makes azides too stable beside N₂. In our tests without dispersion, 11 metal azides all came out below their measured formation enthalpies (Gray and Waddington, 1956, Proc. R. Soc. Lond. A 235, 106), by 0.5 to 1.1 eV for each N₃ group. So an azide can seem stable though the real one would release energy by giving off N₂.", "In a crystal of molecules, the gap in r²SCAN+rVV10 was typically 35 to 45% narrower than by G₀W₀ in our tests."], "structure": {"cell": {"a": 8.833, "b": 3.68, "c": 8.565}, "sites": [["N", "2a", 0, 0, 0], ["N", "2b", 0.5, 0, 0], ["N", "4e", 0.133, 0, 0], ["N", "4g", 0.25, 0.4568, 0.25], ["N", "4h", 0, 0.1017, 0.63], ["H", "8i", 0.1632, 0.3815, 0.708], ["H", "8i", 0.2097, 0.2945, 0.1605]], "relaxed_in": "r²SCAN+rVV10", "before_relaxation": {"source": "a measured one from the Crystallography Open Database", "space_group": "Pmna", "cell": {"a": 8.898, "b": 3.807, "c": 8.674}, "sites": [["N", "2a", 0, 0, 0], ["N", "2b", 0.5, 0, 0], ["N", "4e", 0.1309, 0, 0], ["N", "4g", 0.25, 0.4556, 0.25], ["N", "4h", 0, 0.11, 0.6266], ["H", "8i", 0.191, 0.394, 0.718], ["H", "8i", 0.211, 0.278, 0.176]]}}, "values": {"formation_energy_eV_per_atom": -0.081, "energy_above_hull_meV_per_atom": 178, "cohesive_energy_eV_per_atom": 3.65, "band_gap_eV": 4.58, "gap_is_direct": false, "least_direct_gap_eV": 4.74, "density_g_per_cm3": 1.43, "volume_Å3_per_atom": 8.7, "magnetic_order": "none", "dimensions_of_bonding": 0, "is_polar": false, "nearest_neighbours_Å": {"N–H": 1.03, "N–N": 1.17}, "neighbours": {"N1 and N2": "2 N at 1.17 Å (180° apart)", "N3 and N5": "1 N at 1.17 Å", "N4": "4 H (2 at 1.03 and 2 at 1.04 Å)", "H1 and H2": "1 N at 1.03 to 1.04 Å, facing 1 N at 1.88 to 1.89 Å (N–H···N 178 to 179°)"}, "lowest_mixture_of_other_formulas": [{"formula": "NH3", "space_group": "P2_13", "share_of_atoms": 0.667, "formation_energy_eV_per_atom": -0.365, "structure_is_from": "the Materials Project"}, {"formula": "N2", "space_group": "P4_2/mnm", "share_of_atoms": 0.333, "formation_energy_eV_per_atom": -0.047, "structure_is_from": "the Materials Project"}], "energy_above_that_mixture_meV_per_atom": 178}, "measured": ["Measured at an unlisted temperature: a = 8.898 Å, b = 3.807 Å and c = 8.674 Å (Reckeweg and Simon, Zeitschrift für Naturforschung B 58, 1097, 2003; COD 7222773). The relaxed volume is 5.2% smaller. In the measured cell, the relaxed fractional coordinates put every atom but H within 0.05 Å of its measured place, and every H within 0.27 Å. A measured place of H is often rough, above all where it was found with X-rays, which hardly see H and put it too near the atom that it is bonded to.", "Measured: density 1346 kg/m³ (solid, 293 K).", "Measured: density 1.346 g/cm³ (solid, 298 K, orthorhombic crystals).", "Measured: density 1.346 g/cm³ (orthorhombic).", "Measured: formation enthalpy 115.5 kJ/mol, or 0.1496 eV/atom (solid, 298 K).", "Measured: formation enthalpy 27.6 kcal/mol (solid, single crystal, 298 K)."], "notes_on_the_results": {"notes": ["DFT reaches this structure both by itself and after a learned potential has taken the relaxation's first steps. No distortion of lower symmetry was looked for, except any that an order of spins or orbitals brings, so the crystal may be unstable against one.", "Its volume ends 5% smaller than in the measured structure from which it began. The calculation leaves out thermal and zero-point expansion.", "The strongest bonds, judged by their lengths, form separate NH₄ and N₃ groups, and the shortest contact between those is N–H at 1.88 Å. Between atoms other than H it is N–N at 2.91 Å.", "Another structure of this formula, one from the Materials Project in space group P2_1/c, made of separate N₂H₅ and N₃ groups, lies 103 meV per atom above the crystal.", "The relaxed crystal is itself among the listed phases, one from the Materials Project, and the Materials Project or the COD lists a sample in its space group.", "No moments survive from a start with parallel spins.", "The band gap is indirect, from Γ to the zone-boundary point k = (0, 0.5, 0). The least direct gap lies at the zone-boundary point k = (0, 0.5, 0). Here k is in the reciprocal axes of the conventional cell."]}, "run_times": {"relaxation_and_ground_state": ["The learned potential PET-MAD, first guess at the structure, which DFT may not use (32 atoms): 21 s on 4 vCPUs (AMD EPYC).", "r²SCAN+rVV10 single point, 2 runs (32 atoms, 32 k-points, spin-polarised): 4 to 5 s each on 16 vCPUs.", "r²SCAN+rVV10 relaxation, 4 runs (32 atoms): from 9 s (24 k-points, 7 steps) to 17 s (32 k-points, 9 steps) on 16 vCPUs, summing to 47 s.", "r²SCAN+rVV10 single point with band energies (32 atoms, 32 k-points, bands at 49 k-points): 8 s on 16 vCPUs (Intel Xeon).", "r²SCAN+rVV10 single point with band energies (32 atoms, 32 k-points, bands at 8 k-points): 22 s on 4 vCPUs (Intel Xeon).", "Together these used 20 vCPU-minutes."]}}